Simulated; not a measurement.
{"formula": "MgCuP", "space_group": "Pnma", "property": "vacancy", "of": {"defect": "Cu vacancy", "charge": 0}, "method": {"name": "r²SCAN supercell, relaxed in a fixed cell", "program": "dft", "known_error": "In 25 pure metals the vacancy's energy was 0.3 eV from the measured one on average and up to 1.1 eV off, and five vacancies other than O's in compounds with a gap were 0.2 to 1.1 eV too low; no alloy or metallic compound was checked, and of magnetic compounds only two oxides, whose O vacancies were 0.3 and 0.9 eV too high."}, "notes": ["It is in a supercell of 72 atoms that repeats every 10.3 Å.", "This functional tends to spread holes that may really be localised, with a distortion and a deep level, and no starting structure was made to localise a single one.", "Only the neutral defect was calculated, though in a crystal with a gap a charged one may cost less."], "caution": "Some of these results are doubtful; see the notes after them.", "values": {"formation_energy_with_its_atom_put_in_its_element_eV": -0.07, "the_same_with_no_atom_moved_eV": 0.1, "element_as": "fcc Cu (space group Fm-3m)", "change_of_net_moment_muB": null}, "structure": {"cell": {"a": 6.494, "b": 3.824, "c": 7.089}, "sites": [["Mg", "4c", 0.0311, 0.25, 0.1802], ["Cu", "4c", 0.1253, 0.25, 0.5615], ["P", "4c", 0.2537, 0.25, 0.8785]], "relaxed_in": "r²SCAN", "starting_structure": "a calculated one from the Materials Project"}, "ground_state": {"method": "r²SCAN", "program": "dft", "energy_above_hull_meV_per_atom": 0, "magnetic_order": "none"}, "notes_on_the_results": {"notes": ["Since its energy is below zero, the perfect crystal would give up some Cu to the element.", "Relaxing moves the nearest atoms: 4 P by between 0.04 Å inwards and 0.07 Å outwards; 2 Cu by under 0.01 Å; 3 Mg by 0.14 Å inwards on average.", "It has no moment in this cell, where both spins share an odd number of electrons equally, though a lone vacancy would have at least one unpaired. The crystal's gap in r²SCAN is 0.21 eV, and the vacancy leaves 1.0 holes in the valence band or near it. Electrons or holes crowd the band of so small a cell, and an estimate of that, 0.20 eV, has been taken off the energy. Even so, the vacancy's energy can lie 0.5 eV from a lone one's.", "A learned potential (PET-OMat) gave DFT its first guess, and found no other low minimum by pushing the atoms around this vacancy.", "The remaining notes are on the crystal's structure and ground state.", "In r²SCAN, a gap as narrow as this crystal's is often half the real one, or less."]}, "run_times": {"this_property": ["The learned potential PET-OMat, relaxations of a supercell with a vacancy (71 atoms, 1 defect position): 24 s on 16 vCPUs (Intel Xeon).", "r²SCAN relaxation in a fixed cell, 2 runs (12 k-points, 4 steps): 43 s (71 atoms) and 52 s (72 atoms) on 16 vCPUs (AMD EPYC).", "r²SCAN single point, 5 runs: from 13 s (12 atoms, 270 k-points) to 1.9 min (71 atoms, 45 k-points) on 16 vCPUs (AMD EPYC), summing to 4.2 min.", "r²SCAN single point (12 atoms, 72 k-points): 8 s on 4 vCPUs (AMD EPYC).", "Together these used 99 vCPU-minutes.", "Its runs, timed or not, include those on the perfect crystal, but not any shared ones behind its element's energy."]}}